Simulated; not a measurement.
{"formula": "CsLi2I3", "space_group": "P-4m2", "property": "electric field gradients and quadrupole couplings", "method": {"name": "r²SCAN+rVV10", "program": "dft", "known_error": "In our tests on 74 crystals, 83 quadrupole couplings of various elements lay typically 10% from the measured ones, and within 25% four times in five, though small ones can be far off."}, "notes": ["The gradients are for atoms at rest. Vzz is the tensor's principal value of largest size. A coupling is the size of eQVzz/h, for the isotope's tabulated quadrupole moment Q (Stone, IAEA, INDC(NDS)-0833, 2021). A site's number counts its element's sites in the structure's order.", "Spin–orbit coupling is left out, which can move the gradients at and beside I. In our tests it moved some heavy elements' by next to nothing, and Bi's in Bi₂Se₃ by over half.", "The remaining notes are on the crystal's structure and ground state.", "The gap of a halide in r²SCAN+rVV10 is typically 25 to 35% too narrow, by our tests.", "With spin–orbit coupling a gap in r²SCAN+rVV10 is usually too narrow, so it needn't be nearer the real one than the gap without."], "caution": "Some of these results are doubtful; see the notes after them.", "values": {"sites": {"Cs": {"Vzz_1e21_V_per_m2": -1.98, "asymmetry": 0.0, "isotope": "133Cs", "quadrupole_coupling_size_MHz": 0.164, "highest_NQR_line_MHz": 0.035}, "Li": {"Vzz_1e21_V_per_m2": 0.012, "asymmetry": 0.92, "isotope": "7Li", "quadrupole_coupling_size_MHz": 0.012, "highest_NQR_line_MHz": 0.007}, "I1": {"Vzz_1e21_V_per_m2": -0.175, "asymmetry": 0.0, "Vzz_axis": "along c", "isotope": "127I", "quadrupole_coupling_size_MHz": 2.91, "highest_NQR_line_MHz": 0.874}, "I2": {"Vzz_1e21_V_per_m2": 10.7, "asymmetry": 0.99, "isotope": "127I", "quadrupole_coupling_size_MHz": 179, "highest_NQR_line_MHz": 47.3}}}, "structure": {"cell": {"a": 4.529, "c": 10.781}, "sites": [["Cs", "1a", 0, 0, 0], ["Li", "2g", 0, 0.5, 0.356], ["I", "1d", 0, 0, 0.5], ["I", "2f", 0.5, 0.5, 0.2058]], "relaxed_in": "r²SCAN+rVV10", "starting_structure": "a calculated one from the Materials Project"}, "ground_state": {"method": "r²SCAN+rVV10", "program": "dft", "energy_above_hull_meV_per_atom": 5, "magnetic_order": "none"}, "notes_on_the_results": {"notes": ["By Löwdin's projections, I1's p orbital along the axis of Vzz holds 1.89 electrons, and the two across it 1.90 each on average; I2's p orbital along the axis of Vzz holds 1.81 electrons, and the two across it 1.86 each on average. These counts move charge from anions to cations, so they compare only between sites with like neighbours, and to about 0.03 electron. In our tests an imbalance of under 0.2 electron followed the gradient poorly.", "Where the asymmetry is near 1, Vzz's sign and axis say little."]}, "run_times": {"this_property": ["r²SCAN+rVV10 single point with electric field gradients (6 atoms, 192 k-points): 30 s on 4 vCPUs (Intel Xeon).", "r²SCAN+rVV10 single point (6 atoms, 192 k-points): 21 s on 4 vCPUs (Intel Xeon).", "Together these used 3.4 vCPU-minutes."]}}